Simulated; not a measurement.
{"formula": "PbF2", "space_group": "Pnma", "property": "Seebeck coefficient against doping and temperature", "of": {"carriers": "electrons"}, "method": {"name": "Boltzmann equation at a constant relaxation time, on r²SCAN's bands with spin–orbit coupling", "program": "The DFT code and BoltzTraP2 26.3.1", "known_error": "In our only tests with gaps over 1 eV in r²SCAN, on three oxides and TiCoSb, whose gaps reach 2.2 eV, it fell short of all 14 measured coefficients, typically by a third."}, "notes": ["BoltzTraP2 interpolated the bands from 206 k-points that symmetry leaves distinct, and misses further points near the edges by about 4 meV.", "Each mass is that of one parabolic band with as many electrons and the same conductivity or Seebeck coefficient.", "The values without an axis are for grains of all orientations side by side.", "While one sign of carrier conducts, the coefficient depends on how the relaxation time changes with energy, and not on its length. The second set of values has scattering in proportion to the density of states, which in doped crystals missed measurements by more, nearly always falling short, and sometimes had the wrong sign.", "Doping only moves the Fermi level in the static crystal's bands, which is crude at 10²¹ per cm³. Phonon drag and polarons are left out, and whether the crystal can be so doped or so heated isn't calculated.", "The remaining notes are on the crystal's structure and ground state.", "Without spin–orbit coupling, the gap in r²SCAN of a halide of Tl or Pb is typically about 10% too narrow.", "With spin–orbit coupling a gap in r²SCAN is usually too narrow, so it needn't be nearer the real one than the gap without."], "structure": {"cell": {"a": 6.419, "b": 3.884, "c": 7.683}, "sites": [["Pb", "4c", 0.2445, 0.25, 0.1043], ["F", "4c", 0.0271, 0.25, 0.8482], ["F", "4c", 0.1406, 0.25, 0.4362]], "relaxed_in": "r²SCAN", "starting_structure": "a measured one from the Crystallography Open Database"}, "values": {"net_doping_per_cm3": [1e+18, 1e+19, 1e+20, 1e+21], "seebeck_coefficient_microvolt_per_K": {"300 K": [-534, -340, -178, -90], "600 K": [-692, -494, -307, -155], "900 K": [-771, -573, -378, -199]}, "seebeck_coefficient_with_scattering_by_density_of_states_microvolt_per_K": {"300 K": [-445, -250, -79, -21], "600 K": [-561, -364, -177, -51], "900 K": [-644, -446, -253, -94]}, "seebeck_coefficient_by_axis_microvolt_per_K": {"a": {"300 K": [-532, -338, -170, -67], "600 K": [-667, -470, -280, -130], "900 K": [-749, -551, -356, -184]}, "b": {"300 K": [-539, -345, -188, -104], "600 K": [-714, -517, -329, -173], "900 K": [-791, -593, -397, -214]}, "c": {"300 K": [-530, -336, -175, -92], "600 K": [-689, -492, -305, -152], "900 K": [-763, -565, -370, -189]}}, "conductivity_over_relaxation_time_1e18_per_ohm_m_s": {"300 K": [0.025, 0.25, 2.4, 20], "600 K": [0.021, 0.21, 2.0, 17], "900 K": [0.017, 0.17, 1.7, 15]}, "conductivity_over_relaxation_time_by_axis_1e18_per_ohm_m_s": {"a": {"300 K": [0.025, 0.25, 2.4, 16], "600 K": [0.019, 0.18, 1.8, 13], "900 K": [0.013, 0.13, 1.3, 11]}, "b": {"300 K": [0.024, 0.24, 2.4, 23], "600 K": [0.023, 0.23, 2.3, 22], "900 K": [0.021, 0.21, 2.0, 19]}, "c": {"300 K": [0.026, 0.25, 2.4, 20], "600 K": [0.021, 0.21, 2.0, 17], "900 K": [0.017, 0.17, 1.6, 14]}}, "fermi_level_above_the_conduction_band_bottom_eV": {"300 K": [-0.09, -0.03, 0.05, 0.18], "600 K": [-0.26, -0.14, -0.01, 0.15], "900 K": [-0.46, -0.29, -0.1, 0.1]}, "conductivity_mass_in_electron_masses": {"300 K": [1.1, 1.1, 1.2, 1.4], "600 K": [1.4, 1.4, 1.4, 1.6], "900 K": [1.7, 1.7, 1.7, 1.9]}, "seebeck_mass_in_electron_masses": {"300 K": [1.4, 1.4, 1.7, 3.2], "600 K": [2.3, 2.3, 2.5, 3.2], "900 K": [2.9, 2.9, 2.9, 3.2]}, "highest_power_factor_over_relaxation_time_1e10_W_per_m_K2_s": {"300 K": 16, "600 K": 42, "900 K": 59}, "doping_at_that_power_factor_per_cm3": {"300 K": 1e+21, "600 K": 1e+21, "900 K": 1e+21}, "seebeck_coefficient_at_that_power_factor_microvolt_per_K": {"300 K": -90, "600 K": -155, "900 K": -199}, "with_a_coefficient_of_at_least_100_microvolt_per_K": {"highest_power_factor_over_relaxation_time_1e10_W_per_m_K2_s": {"300 K": 15}, "doping_at_that_power_factor_per_cm3": {"300 K": 7e+20}, "seebeck_coefficient_at_that_power_factor_microvolt_per_K": {"300 K": -101}}, "gap_of_these_bands_eV": 4.39}, "ground_state": {"method": "r²SCAN", "program": "dft", "energy_above_hull_meV_per_atom": 0, "magnetic_order": "none"}, "notes_on_the_results": {"notes": ["The bands have a gap of 4.39 eV, against a gap of 4.78 eV without spin–orbit coupling.", "Within 0.3 eV of their bottom, the conduction bands have minima at Γ (one valley), at a point near k = (0.43, 0, 0) (2 valleys, 0.08 eV higher), at the zone-boundary point k = (0, 0.5, 0.5) (one valley, shared by 2 bands, 0.16 eV higher) and at a point near k = (0.2, 0, 0) (2 valleys, 0.22 eV higher). Here k is in the reciprocal axes of the conventional cell. Valleys with a barrier of under 15 meV between them count as one.", "The highest power factor is sought among the dopings of 10¹⁷ to 10²¹ per cm³ that give the coefficient the carriers' own sign, and leave the Fermi level within 0.5 eV of the gap. At 300, 600 and 900 K it is still rising at one of those limits. At 300 K its coefficient is under 100 μV/K in size, so the carriers' own conduction of heat would leave a poor thermoelectric."]}, "run_times": {"this_property": ["r²SCAN+SOC single point with band energies, 3 runs (12 atoms, 54 k-points): from 17 s (bands at 45 k-points) to 33 s (bands at 166 k-points) on 16 vCPUs (Intel Xeon), summing to 69 s.", "BoltzTraP2, band interpolation and Boltzmann transport (12 atoms, 8 bands, 206 irreducible k-points): 4 s on 4 vCPUs (Intel Xeon).", "BoltzTraP2, band interpolation and search for valleys (12 atoms, 8 bands, 206 irreducible k-points): 2 s on 4 vCPUs (Intel Xeon).", "Together these used 19 vCPU-minutes."]}}